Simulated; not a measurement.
{"material": "amorphous Hf₇₆Ge₂₄ oxide", "nominal_atomic_percent": {"Ge": 8.0, "Hf": 25.33, "O": 66.67}, "how_its_cells_were_made": "The learned potential PET-MAD-S 1.6 cooled 6 melts of about 100 atoms (starting temperature 4100 to 4500 K) at 89 to 98 K/ps, with its pressure corrected to DFT's, to 45% of their starting temperature, and then to 300 K in a few ps. VASP, in r²SCAN+rVV10 without spin, then relaxed each glass's atoms and volume at 0 K. Springs kept the hot anions from pairing. So fast a quench leaves more disorder than a real glass has, and the composition may really crystallise or unmix.", "cell": "Number 1 of 6. One cell's values scatter about the glass's.", "atoms_in_the_cell": {"Ge": 8, "Hf": 25, "O": 66}, "structure": {"method": "A learned potential's quench, last relaxed in r²SCAN+rVV10 by our DFT code.", "cubic_cell_side_angstrom": 10.983, "positions_angstrom": {"Ge": [[1.6, 0.87, 0.25], [9.18, 9.62, 0.56], [3.5, 3.21, 6.43], [1.1, 4.81, 7.53], [9.95, 3.95, 0.62], [6.21, 6.98, 3.79], [8.01, 6.78, 6.78], [7.3, 3.39, 10.27]], "Hf": [[2.53, 10.69, 6.37], [0.42, 7.72, 5.86], [6.0, 0.88, 3.96], [5.74, 1.68, 7.86], [4.92, 5.39, 10.62], [6.02, 9.72, 6.21], [2.31, 4.39, 0.67], [6.39, 4.47, 5.49], [3.38, 8.65, 4.12], [8.81, 3.39, 7.27], [1.63, 5.17, 3.99], [0.22, 10.52, 8.6], [4.42, 3.59, 3.1], [4.78, 1.99, 0.21], [5.71, 9.37, 1.13], [2.73, 8.23, 0.77], [9.52, 10.8, 5.75], [9.59, 2.68, 4.16], [0.59, 10.5, 3.21], [10.79, 7.33, 9.4], [10.93, 7.1, 2.06], [8.23, 1.06, 1.62], [4.0, 10.25, 9.35], [7.91, 9.44, 8.98], [7.8, 6.73, 0.22]], "O": [[1.29, 8.7, 2.37], [8.4, 0.07, 10.76], [4.27, 9.86, 7.3], [10.07, 9.32, 10.02], [9.7, 6.98, 6.78], [7.39, 6.46, 5.08], [2.22, 10.5, 8.43], [5.26, 7.96, 4.88], [0.36, 0.92, 10.02], [6.6, 7.51, 2.18], [2.26, 10.56, 4.29], [4.83, 10.32, 4.64], [3.52, 6.38, 0.85], [10.43, 0.87, 4.18], [7.5, 2.44, 8.51], [0.09, 3.88, 4.3], [7.4, 8.87, 10.97], [8.79, 7.12, 9.48], [5.18, 3.57, 6.98], [8.22, 3.83, 5.28], [2.25, 8.64, 5.87], [10.61, 9.31, 4.84], [9.7, 10.55, 1.96], [9.59, 5.63, 1.01], [4.32, 8.64, 10.53], [4.81, 1.71, 2.45], [7.86, 1.6, 3.54], [5.71, 2.86, 4.53], [6.92, 2.14, 0.51], [6.38, 10.55, 8.46], [9.22, 10.36, 7.77], [5.63, 5.29, 3.73], [4.59, 3.96, 1.13], [9.41, 2.83, 1.91], [0.89, 7.54, 0.1], [1.36, 5.83, 6.12], [9.26, 8.02, 1.32], [9.24, 1.81, 6.16], [2.91, 6.78, 3.84], [2.52, 3.76, 2.68], [0.56, 3.64, 0.13], [0.53, 0.14, 6.69], [4.34, 1.28, 9.2], [6.14, 6.84, 10.09], [3.33, 4.12, 4.96], [0.85, 5.77, 8.92], [1.14, 5.58, 1.96], [2.3, 3.57, 7.61], [3.22, 4.74, 9.91], [0.09, 6.76, 4.04], [6.72, 10.7, 2.27], [3.58, 1.48, 6.41], [5.58, 3.44, 9.74], [9.05, 3.59, 10.09], [4.05, 8.95, 2.2], [6.23, 0.84, 6.14], [7.48, 5.17, 7.32], [5.11, 10.98, 0.15], [0.45, 8.5, 7.95], [7.04, 4.84, 0.34], [1.11, 0.85, 1.89], [7.16, 8.21, 7.38], [7.76, 10.02, 5.22], [2.78, 2.2, 0.26], [10.58, 3.96, 7.43], [2.44, 10.29, 10.95]]}}, "density": {"method": "The volume that VASP's r²SCAN+rVV10 gave after the learned potential's quench.", "known_error": "It was 4% from the measured density (root mean square) in 45 oxide glasses and dense films.", "g_per_cm3": 7.64}, "thermal_conductivity": {"method": "Calculated by the harmonic theory of Allen and Feldman, in r²SCAN+rVV10 without spin, by our plane-wave PAW DFT code. That relaxed the cell's atoms again at its volume, to 0.003 eV/Å, and found its force constants by perturbation theory, at 500 eV and Γ. They were interpolated to 4×4×4 wavevectors, with the long-ranged forces of the Born charges. A mode's diffusivity sums its couplings to the others by the heat flux, and we gave that sum's delta function a Gaussian's standard deviation of 1.1 meV, which is four spacings of the lower half of the modes. The modes have Bose–Einstein statistics, and the structure is frozen at every temperature. Anharmonicity, the long free paths of sound waves, any electrons' heat and a film's interfaces are left out.", "known_error": "It usually reads low, and it failed its check on films. For about 55 bulk oxide glasses at room temperature, it gave a median 0.8 of the measured value, and 0.65 to 1.1 for eight in ten. About a quarter of those were measured as diffusivities, which we multiplied by our own heat capacities. For 19 oxide and nitride films the median was 0.8 too, but that range was 0.5 to 1.6, and it predicted the changes between one laboratory's films no better than assuming none. In–Zn and In–Ga–Zn oxides read 0.45 to 0.75, and no oxide of Hf or Zr could be checked. Other temperatures are nearly unchecked, and the cold values can be much lower still, as Si₃N₄'s was at 100 K.", "at_300_k_w_per_m_k": 0.734, "along_x_y_and_z_at_300_k_w_per_m_k": [0.793, 0.76, 0.65], "by_temperature_w_per_m_k": {"100 K": 0.389, "150 K": 0.515, "200 K": 0.61, "250 K": 0.682, "300 K": 0.734, "400 K": 0.803, "500 K": 0.842, "600 K": 0.866}}, "dielectric_response": {"method": "Perturbation theory in r²SCAN+rVV10 by our DFT code, on a shifted 2×2×2 mesh, with the ions' part from the harmonic modes at Γ. One soft mode can dominate that part in a cell.", "known_error": "These weren't themselves checked against measurements. In 356 oxide cells both constants were a median 2% above those of a method in VASP, whose static constant erred by about 25% against measured oxides. That one was 1.6 to 1.8 times too high for five of nine films with much La or Zr, and only 0.4 to 0.6 of the four highest measured constants, those of Nb₂O₅, SrTa₂O₆, LaLuO₃ and a bismuth borate.", "electronic_dielectric_constant": 3.83, "static_dielectric_constant": 15.1, "mean_born_charges_e": {"Ge": 3.66, "Hf": 4.88, "O": -2.29}}, "run_times": ["r²SCAN+rVV10 relaxation, perturbation theory with a field and Allen–Feldman sums in our DFT code (99 atoms): 814 s on 16 vCPUs (AMD EPYC)."]}